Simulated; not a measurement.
{"subject": "Segregation of B as an interstitial to the Σ5 (210)[001] symmetric tilt boundary of Al3Sc (L12)", "series": ["Guests as interstitials at the Σ5 (210)[001] symmetric tilt boundary of Al3Sc (L12), in which the guest changes", "B as an interstitial at the grain boundaries of Al3Sc (L12), in which the boundary changes"], "method": "Plane-wave PAW r²SCAN, at a cutoff of 330 eV, with no spin–orbit coupling, zero-point energy or entropy. The periodic cell has 168 sites and one guest for every 1.12 nm² of the boundary, 9.1 Å from its images. Its size is fixed, and its second boundary, whose atoms are held, is 13.2 Å away. The learned potential PET-MAD proposed forms at the boundary from 65 starts. r²SCAN relaxed 6 of those forms, mostly the likeliest to be lowest. The perfect crystal, in a cell of 108 sites, was searched likewise. Throughout, the perfect crystal included, the guest is an added atom. It may prefer another sort of site, which isn't compared here. A guest beside a vacancy wasn't tried, and a large one may lie lower there. Relaxations ran to 0.015 eV/Å, looser than the program's default, on 3 k-points with a Gaussian smearing of 0.25 eV. Each energy is a single point on 18 k-points, at a smearing of 0.15 eV, with a search for lower electronic states, extrapolated to no smearing. In those the program solves a few k-points and interpolates to the rest, which isn't its default, and the search's trials take a coarser mesh. The other cells' meshes are about as dense. The other methods are such single points on r²SCAN's lowest structures, scaled to their own volume of Al3Sc: PBEsol (300 eV, lengths × 0.9961) and RPBE (300 eV, lengths × 1.0128). Neighbours are an element's atoms up to 1.25 times as far as its nearest. A Bader charge is left out where the program warned that the basins are ill-defined. A segregation energy is a form's energy less that of the guest's lowest form in the perfect crystal, so a negative one means that the boundary binds it. Whether the guest would dissolve or precipitate isn't tested.", "known_errors": "In our tests on 6 cases in conducting compounds, twice the area moved the lowest segregation energy by 0.03 eV on average (3% of the mean size, and at most 0.05 eV), and the change in the work of separation by 0.02 eV on average (2% of the mean size, and at most 0.03 eV). Harder searches on other potentials found a form over 0.05 eV lower, in the bulk or at the boundary, in 1 of 20 random cases, and on the faces in 1 of 20. The wider cells were of NiAl, RuAl and TiN, the searches were in those, ZrN and TaN, and neither had a silicide or an antisite. An added guest in a conducting compound has many forms. ", "lab_check": "Too few measurements could be compared to pass or fail our segregation energies in conducting compounds. Against the only one, a loosely measured free energy in NiAl, r²SCAN bound the guest too strongly, by 438% of the measured size.", "clean_boundary": {"method": "r²SCAN", "crystal": "L12", "sigma": 5, "disorientation_deg": 36.87, "energy_J_m2": 0.9, "excess_volume_A": 0.41, "work_of_separation_J_m2": 2.28, "roomiest_hole_radius_A": 2.34, "roomiest_hole_radius_in_the_bulk_A": 2.04, "repeat_in_coincidence_cells": 1, "found_by": "A search of 1,721 trials on interatomic potentials, ranked by the learned PET-MAD, varied the grains' slide, the boundary's number of atoms and its repeat, at the crystal's composition. r²SCAN relaxed the lowest candidates, and this is the lowest of those that ended soundly, or the simplest that ties with it. Another form lies within 3% of its energy."}, "in_the_perfect_crystal": [{"form": "interstitial", "r²SCAN": {"nearest_site_of_the_clean_cell_A": 2.04, "guest_to_neighbours_A": {"Al": [2.08, 2.08, 2.08, 2.08], "Sc": [2.21, 2.21]}, "guest_Voronoi_volume_A3": 9.5, "largest_move_of_the_host_A": 0.17, "guest_Bader_charge_e": -3.5}}, {"form": "interstitial", "r²SCAN": {"nearest_site_of_the_clean_cell_A": 1.1, "guest_to_neighbours_A": {"Al": [2.02, 2.24, 2.25, 2.25, 2.25]}, "guest_Voronoi_volume_A3": 11.6, "largest_move_of_the_host_A": 0.92, "above_the_lowest_eV": 0.64}}], "at_the_boundary": [{"form": "interstitial, 0.9 Å from the plane", "such_places_per_nm2": 5.36, "r²SCAN": {"nearest_site_of_the_clean_cell_A": 2.2, "guest_to_neighbours_A": {"Al": [2.34, 2.35, 2.53, 2.54, 2.57, 2.58], "Sc": [2.42, 2.55, 2.61]}, "guest_Voronoi_volume_A3": 12.3, "largest_move_of_the_host_A": 0.22, "segregation_energy_eV": -0.89}}, {"form": "interstitial, 0.8 Å from the plane", "such_places_per_nm2": 5.36, "r²SCAN": {"nearest_site_of_the_clean_cell_A": 2.04, "guest_to_neighbours_A": {"Al": [2.13, 2.14, 2.23, 2.26, 2.54], "Sc": [2.29, 2.29]}, "guest_Voronoi_volume_A3": 10.5, "largest_move_of_the_host_A": 0.25, "segregation_energy_eV": -0.6}}, {"form": "interstitial, 2.7 Å from the plane", "such_places_per_nm2": 5.36, "r²SCAN": {"nearest_site_of_the_clean_cell_A": 2.02, "guest_to_neighbours_A": {"Al": [2.09, 2.1, 2.1, 2.12], "Sc": [2.31, 2.32]}, "guest_Voronoi_volume_A3": 10.3, "largest_move_of_the_host_A": 0.26, "guest_Bader_charge_e": -3.37, "segregation_energy_eV": -0.59}}, {"form": "interstitial, 3.0 Å from the plane", "such_places_per_nm2": 5.36, "r²SCAN": {"nearest_site_of_the_clean_cell_A": 2.0, "guest_to_neighbours_A": {"Al": [2.05, 2.05, 2.06, 2.06], "Sc": [2.22, 2.22]}, "guest_Voronoi_volume_A3": 9.4, "largest_move_of_the_host_A": 0.18, "segregation_energy_eV": -0.23}}, {"form": "interstitial, 1.0 Å from the plane", "such_places_per_nm2": 5.36, "r²SCAN": {"nearest_site_of_the_clean_cell_A": 1.44, "guest_to_neighbours_A": {"Al": [2.04, 2.15, 2.15, 2.34, 2.35], "Sc": [2.27, 2.55]}, "guest_Voronoi_volume_A3": 10.8, "largest_move_of_the_host_A": 0.62, "segregation_energy_eV": -0.1}}], "lowest_form": {"segregation_energy_eV": {"r²SCAN": -0.89, "PBEsol": -0.97, "RPBE": -0.71}, "agreement": "The methods agree on the sign. In r²SCAN, PBEsol and RPBE the boundary binds the guest. They span 0.26 eV, or 27% of the largest."}, "cohesion": {"method": "The cell is parted at the weakest cut that was found for the clean boundary (others may be as weak) by 13 Å of vacuum, with a dipole correction, and relaxed. The change in the work of separation is the guest's energy on the faces less that in its lowest form at the boundary (Rice and Wang's measure), so a positive one strengthens it and a negative one embrittles it. This is ideal brittle parting, with no plasticity, and it matters only as far as the guest gathers there. r²SCAN relaxed 3 of the potential's forms on the faces.", "lab_check": "Too few measurements could be compared to pass or fail our changes to cohesion in conducting compounds. r²SCAN had the right sign for 0 of 2 guests that mechanical tests find to strengthen NiAl's boundaries, or for 2 of 2 with the guest left where the cut finds it. No other compound was checked.", "with_the_guest_in_its_lowest_form_on_or_just_under_either_face": {"form": "added, 0.5 Å beneath the outermost plane of a face that ends in Al, though open to the vacuum", "r²SCAN": {"guest_to_neighbours_A": {"Al": [2.05, 2.08, 2.25], "Sc": [2.29, 2.29]}, "largest_move_of_the_host_A": 0.25, "guest_Bader_charge_e": -3.01, "change_in_work_function_eV": -0.07, "segregation_energy_eV": -1.07}, "change_in_work_of_separation_eV_per_guest": {"r²SCAN": -0.18, "PBEsol": 0.06, "RPBE": -0.18}, "at_this_coverage": {"r²SCAN": {"J_m2": -0.03, "percent_of_the_clean_work": -1.1}}, "agreement": "The methods disagree on the sign. In r²SCAN and RPBE it lowers the work of separation of the boundary. In PBEsol it raises the work of separation of the boundary. They span 0.24 eV, or 133% of the largest."}, "with_the_guest_left_where_that_cut_finds_it": {"form": "added, 1.5 Å beneath the outermost plane of a face that ends in Al, though open to the vacuum", "r²SCAN": {"guest_to_neighbours_A": {"Al": [2.06, 2.06, 2.2], "Sc": [2.23, 2.29]}, "largest_move_of_the_host_A": 0.25, "guest_Bader_charge_e": -2.91, "change_in_work_function_eV": 0.02, "segregation_energy_eV": -0.73}, "change_in_work_of_separation_eV_per_guest": {"r²SCAN": 0.16, "PBEsol": 0.31, "RPBE": 0.06}, "at_this_coverage": {"r²SCAN": {"J_m2": 0.02, "percent_of_the_clean_work": 1.0}}, "agreement": "The methods agree on the sign. In r²SCAN, PBEsol and RPBE it raises the work of this parting, which isn't the easiest. They span 0.25 eV, or 81% of the largest."}}, "structure": {"about": "The lowest form at the boundary, relaxed in r²SCAN, in Å, from the guest outwards. The boundary is normal to z.", "cell": [[12.26, 0.0, 0.0], [0.0, 9.138, 0.0], [0.0, 0.0, 26.415]], "atoms": "B 0.00 0.00 0.00; Al -1.95 -0.40 -1.23; Al 1.97 -0.39 -1.22; Sc 0.02 0.83 2.27; Al -1.88 1.65 0.38; Al -1.91 -1.02 1.32; Sc 0.02 1.76 -1.84; Al 1.93 1.66 0.38; Al 1.96 -1.02 1.32; Sc 0.02 -2.61 -0.07; Al 0.02 -1.16 -2.98; Al 0.02 -2.00 3.00; Al 0.02 3.58 1.08; Al -2.02 -2.87 -2.21; Al 2.05 -2.86 -2.21; Al -2.01 0.69 -3.80; Al 2.05 0.68 -3.80; Al -2.04 -0.13 3.95; Al 2.08 -0.13 3.95; Al -2.03 2.63 2.99; Al 2.08 2.63 2.99; Sc -4.03 0.78 2.06; Sc 4.08 0.78 2.06; Al -1.99 -3.75 1.95; Al -1.98 4.18 -0.69; Al 2.04 -3.75 1.95; Al 2.03 4.19 -0.69; Sc -4.01 1.79 -1.76; Sc 4.05 1.79 -1.76; Sc -4.02 -2.65 -0.05; Sc 4.06 -2.65 -0.05; Al -2.02 3.38 -3.17; Al 2.06 3.38 -3.17; Al -4.06 -1.11 -2.86; Al 4.09 -1.11 -2.85; Al 0.02 1.71 4.88; Al -4.04 -1.98 2.90; Al 0.02 2.50 -4.77; Al 4.09 -1.98 2.90; Al -4.04 3.51 1.00; Al 4.08 3.51 1.00; Sc 0.02 -3.89 -3.93; Al -2.02 -2.05 -4.83; Al 2.06 -2.05 -4.83; Sc 0.02 -0.22 -5.71; Sc 0.02 -1.05 5.74; Sc 0.02 4.42 3.89; Al -2.02 -2.88 4.77; Al 2.06 -2.88 4.77; Al -6.11 -0.35 -1.13; Al -6.11 -1.12 1.34; Al -6.11 1.77 0.34; Al -4.08 1.69 4.80; Al 4.12 1.69 4.80; Al -4.07 2.50 -4.73; Al 4.11 2.50 -4.73; Sc -4.07 -3.86 -3.89; Sc 4.11 -3.86 -3.89; Sc -4.06 -0.22 -5.67; Sc 4.10 -0.22 -5.66; Al -2.03 3.52 5.72; Al -2.03 0.77 6.68; Al 2.07 3.52 5.72; Al 2.07 0.77 6.68; Al -2.03 1.62 -6.58; Al -6.11 -2.82 -2.17; Sc -4.07 -1.06 5.70; Al 2.07 1.62 -6.58; Sc 4.11 -1.06 5.70; Sc -4.06 4.43 3.82; Sc 4.10 4.43 3.82; Al -6.11 0.71 -3.78; Al -6.11 -0.12 3.90; Al -6.11 2.61 2.96; Al 0.02 -2.96 -6.65; Al -6.11 -3.80 1.93; Al -6.11 4.25 -0.68; Al -2.03 4.37 -5.74; Al 2.07 4.37 -5.74; Al 0.02 -3.80 6.62; Al -6.11 3.37 -3.13; Al -2.03 -1.12 -7.53; Al 2.07 -1.12 -7.53; Sc 0.02 2.61 7.58; Al -2.03 -1.99 7.50; Al -6.11 -2.03 -4.79; Al 2.07 -1.99 7.50; Al -6.11 -2.88 4.72; Sc 0.02 3.45 -7.53; Al -4.07 -2.94 -6.62; Al 4.11 -2.94 -6.62; Al 0.02 0.71 -8.43; Al 0.02 -0.13 8.49; Al -4.07 -3.80 6.60; Al 4.12 -3.80 6.60; Sc -4.07 2.60 7.56; Sc 4.11 2.60 7.56; Al -6.11 3.51 5.69; Al -6.11 0.77 6.64; Al -6.11 1.62 -6.56; Sc -4.07 3.45 -7.52; Sc 4.11 3.45 -7.52; Al -4.07 0.71 -8.42; Al 4.11 0.71 -8.42; Al -4.07 -0.13 8.48; Al 4.11 -0.13 8.48; Al -6.11 4.37 -5.71; Al -2.03 -3.85 -8.48; Al 2.06 -3.85 -8.48; Sc 0.02 -2.01 -9.38; Al -2.03 4.42 8.43; Al 2.07 4.41 8.43; Al -6.11 -1.12 -7.52; Sc 0.02 -2.90 9.34; Al -2.03 1.67 9.45; Al 2.07 1.67 9.45; Al -2.03 2.53 -9.31; Al -6.11 -2.00 7.49; Al 2.07 2.53 -9.31; Al -2.03 -1.01 10.05; Al 2.07 -1.01 10.05; Sc -4.07 -2.01 -9.38; Sc 4.11 -2.01 -9.38; Al -2.03 -0.19 -10.24; Al 2.06 -0.19 -10.24; Sc -4.07 -2.90 9.34; Sc 4.11 -2.90 9.34; Al 0.02 3.46 10.37; Al -6.11 -3.85 -8.47; Al 0.02 4.40 -10.30; Sc 0.02 1.64 -11.15; Al -6.11 4.42 8.42; Al -6.11 1.67 9.44; Al -6.11 2.53 -9.31; Sc 0.02 0.54 11.43; Al -4.07 3.46 10.37; Al 4.11 3.46 10.37; Al -6.11 -1.01 10.05; Al -2.02 -2.92 -11.26; Al 2.07 -2.92 -11.26; Al -2.02 -3.93 11.04; Al 2.06 -3.93 11.04; Al -4.07 4.40 -10.29; Al -6.11 -0.19 -10.24; Al 4.11 4.40 -10.29; Sc -4.07 1.64 -11.14; Sc 4.11 1.64 -11.14; Sc -4.07 0.54 11.43; Sc 4.11 0.54 11.43; Al 0.02 -1.10 -12.18; Al -2.02 3.54 -11.86; Al 2.07 3.54 -11.86; Al -2.02 2.73 12.09; Al 2.06 2.73 12.09; Al -2.02 -1.84 12.52; Al 2.06 -1.84 12.52; Al -4.07 -1.10 -12.18; Al 4.11 -1.10 -12.18; Al -2.02 0.64 -12.85; Al 2.06 0.64 -12.85; Al -6.11 -2.93 -11.26; Al -6.11 -3.93 11.04; Sc 0.02 -4.03 13.17; Al -6.11 3.54 -11.86; Al -6.11 2.73 12.09; Al -6.11 -1.84 12.52; Al -6.11 0.64 -12.85; Sc -4.07 -4.03 13.17; Sc 4.11 -4.03 13.17"}, "run_times": ["relaxations with the learned potential PET-MAD, which propose the guest's sites, 3 runs (108 to 168 atoms): 183 to 459 s each on 16 vCPUs (AMD EPYC).", "r²SCAN relaxation, 19 runs (108 to 169 atoms): 29 to 232 s each on 8 vCPUs (AMD EPYC).", "r²SCAN single point, with a search for lower electronic states, in the DFT code, 3 runs (108 to 109 atoms): 213 to 227 s each on 8 vCPUs (AMD EPYC).", "PBEsol stresses of the perfect crystal, for its lattice, in the DFT code (4 atoms): 5 s on 16 vCPUs (AMD EPYC).", "PBEsol single point, with a search for lower electronic states, in the DFT code, 2 runs (108 to 109 atoms): 81 to 84 s each on 8 vCPUs (AMD EPYC).", "RPBE stresses of the perfect crystal, for its lattice, in the DFT code (4 atoms): 5 s on 16 vCPUs (AMD EPYC).", "RPBE single point, with a search for lower electronic states, in the DFT code, 2 runs (108 to 109 atoms): 92 to 97 s each on 8 vCPUs (AMD EPYC).", "r²SCAN single point, with a search for lower electronic states, in the DFT code, 4 runs (168 to 169 atoms): 23 to 36 s each on one H200.", "r²SCAN single point, with a search for lower electronic states, in the DFT code, 5 runs (169 atoms): 380 to 495 s each on 16 vCPUs (AMD EPYC).", "PBEsol single point, with a search for lower electronic states, in the DFT code, 5 runs (168 to 169 atoms): 16 to 30 s each on one H200.", "RPBE single point, with a search for lower electronic states, in the DFT code, 4 runs (168 to 169 atoms): 18 to 25 s each on one H200.", "RPBE single point, with a search for lower electronic states, in the DFT code (168 atoms): 19 s on one H100."]}